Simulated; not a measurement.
{"material": "amorphous SiO₂/largely crystalline HfO₂ with an oxide layer of 75% Tb and 25% Ti", "family": "dipole layers between amorphous silica and largely crystalline hafnia", "design": {"dopant": "Ti", "codopant": "Tb", "share": 75}, "added_cations_1e14_per_cm2": {"Tb": 5.44, "Ti": 1.81}, "method": "Learned potentials made this structure. NEP89 quenched the two films, and PET-MAD relaxed them, and then, with every mass set to 25 u, melted the middle of the stack at 5000 K, held it at 3200 K for 4.5 ps, cooled it to 1400 K in 9 ps and then to 100 K, and relaxed it. r²SCAN in our DFT code at 500 eV (PAW, Γ point, dipole correction) then relaxed it for up to 12 steps, towards 0.12 eV/Å. Atoms tagged 0 stayed where the potentials put them, and those tagged 2 moved as one body. The undoped stacks' and crystalline oxides' values were calculated beforehand in our DFT code, with the same PAW files. A threshold shift is the vacuum step of a blank, which is the same stack with a layer of HfO₂, less this stack's. The learned potential is poor for open 4f shells, so it melted Y in place of Tb, and only the DFT relaxation tells the two apart. There Tb is trivalent, with its 4f electrons held in the core, so their levels are left out of the gap.", "check_against_measurements": "This method missed its check: for six elements, differences between mean shifts were 0.32 V off, where 0.25 was allowed and predicting no change gives 0.44. That supports a large change's direction, and not its size. The other quantities are unchecked. No measured shift was compared for Tb. Measured with Ti alone, in other stacks: about +0.25 V for 1 nm of its oxide (Maeng et al., Applied Physics Letters 96, 082905, 2010).", "limits": "There is no silicon channel, gate metal or fixed charge, and the layer was put at the interface by hand. The potentials have no explicit long-range electrostatics. PET-MAD's energies favour large dipoles more than r²SCAN's do, so it probably exaggerates differences between layers. The slab's free faces can set its gap. The melt's height is fixed by an assumed volume for each oxide, which the added thickness mostly repeats.", "note": "This is one small glass. Its step scatters from glass to glass by 0.6 to 1.2 V, depending on the layer, so only the mean of many is a prediction. A state's shares are as our DFT code divides it among the atoms, and another division would give other shares.", "caution": "Some of these results are doubtful; see the notes after them.", "zero_of_the_shifts": "The blank only adds HfO₂ to HfO₂, which should shift nothing, yet its vacuum step lies 0.26 ± 0.05 V from that of the stack with no layer, for an unknown cause. So the zero of these shifts is unsure by about that much, and those from the blank were mostly more negative than the measured ones. This layer's mean shift is negative from the blank and positive from the stack with no layer, so the calculation doesn't show which way it moves a threshold.", "threshold_shift_of_all_cells_V": {"mean": -0.257, "standard_error": 0.068, "cells": 128, "mean_from_the_stack_with_no_layer": 0.008}, "r2SCAN": {"vacuum_step_hafnia_less_silica_eV": -1.731, "slab_gap_eV": 3.325, "highest_filled_state_shares": {"O": 0.95, "Si": 0.04, "Hf": 0.0, "Tb": 0.01, "Ti": 0.0}, "lowest_empty_state_shares": {"O": 0.19, "Si": 0.0, "Hf": 0.03, "Tb": 0.01, "Ti": 0.76}, "threshold_shift_V": 0.348, "largest_force_left_eV_per_angstrom": 0.118, "dopants": {"Tb": {"effective_coordination_number": 5.4, "oxygen_bond_angstrom": 2.281, "share_of_its_oxygens_on_Si": 0.38, "share_of_its_oxygens_on_Hf": 0.54}, "Ti": {"effective_coordination_number": 4.37, "oxygen_bond_angstrom": 1.875, "share_of_its_oxygens_on_Si": 0.1, "share_of_its_oxygens_on_Hf": 0.7}}, "Si_O_Si_bridges": 44, "oxygens_on_one_Si": 8, "O_O_bonds": 0}, "structure_from_the_learned_potentials": {"cell_angstrom": [10.5, 10.5, 29.0], "elements": "O O O O O O O O Si O Si O O O Si O Si O O Si O Si O O Si Si Si O O O Si O O O Si O Si O O O Si O O O O O O O O Si Si Si Si O Si O O O O Si O O Si O Si O Si O O O Si Si Hf O O Hf Hf O O O O Hf O O O O O Hf O Hf O O O O Hf O O Hf O Hf O Hf O O O O O O Hf O O O O Hf Hf Hf O Hf O O Hf O O O Hf O Hf O O O Hf Hf O O Hf O Hf O O O Hf O Hf O Tb Tb O Tb O Tb O Tb O O O O Ti Ti O Tb O O O O O", "tags": "001010101101101100101000000111100101010101101000101000101111001110101011212122221212212111121121211212122211222212112122112122122122112111121211111111111111111111111", "positions_angstrom": [[5.346, 7.885, 5.513], [6.791, 5.822, 5.914], [8.508, 10.234, 10.522], [0.037, 2.566, 6.729], [7.82, 6.375, 11.643], [3.437, 4.273, 8.148], [9.379, 4.722, 12.841], [1.665, 0.792, 5.761], [3.25, 9.71, 12.76], [7.682, 2.117, 10.12], [1.586, 2.216, 6.523], [7.054, 5.102, 9.608], [1.718, 10.3, 9.701], [2.336, 8.826, 7.259], [8.406, 0.882, 9.329], [1.263, 4.463, 11.828], [7.77, 0.373, 6.362], [4.191, 5.452, 5.889], [7.094, 3.77, 12.176], [1.474, 7.513, 7.736], [5.726, 1.635, 11.831], [8.383, 5.905, 6.183], [7.542, 0.557, 7.957], [5.347, 9.317, 7.709], [9.937, 8.491, 5.973], [5.214, 8.133, 8.824], [2.143, 9.734, 5.898], [3.046, 5.466, 13.629], [4.512, 8.853, 13.168], [3.95, 8.631, 9.731], [0.811, 1.145, 10.03], [5.153, 6.782, 7.909], [8.458, 3.424, 8.048], [3.635, 3.282, 12.207], [2.932, 2.97, 8.963], [3.412, 0.631, 11.972], [5.375, 6.476, 6.312], [9.481, 9.598, 13.066], [8.534, 5.994, 7.808], [2.244, 8.791, 11.741], [9.028, 3.075, 6.55], [8.271, 1.398, 12.561], [9.707, 4.9, 10.086], [8.937, 9.77, 6.063], [0.148, 6.809, 11.951], [9.098, 7.178, 5.436], [3.725, 9.862, 5.457], [1.899, 6.135, 6.956], [10.002, 1.166, 9.024], [8.52, 4.809, 8.919], [6.551, 6.33, 10.599], [2.922, 4.879, 6.717], [5.168, 9.394, 6.081], [10.449, 7.977, 7.428], [9.22, 0.205, 11.938], [0.84, 8.941, 5.194], [6.444, 7.779, 9.805], [1.629, 2.583, 10.008], [0.164, 0.921, 11.532], [2.442, 4.13, 12.897], [6.382, 10.398, 5.648], [2.355, 1.893, 7.909], [2.38, 8.852, 10.085], [4.146, 2.357, 9.858], [7.2, 2.257, 11.668], [8.192, 1.866, 5.854], [4.198, 1.975, 11.46], [2.261, 3.598, 5.925], [1.655, 7.57, 9.352], [8.988, 4.465, 5.699], [10.369, 5.277, 11.591], [7.791, 5.131, 12.702], [3.975, 2.443, 23.381], [9.438, 7.682, 19.431], [2.686, 4.196, 23.751], [5.343, 4.395, 18.418], [1.31, 4.195, 22.281], [0.188, 9.445, 21.984], [7.968, 5.938, 21.79], [7.962, 9.44, 21.79], [3.866, 1.021, 19.121], [3.972, 9.443, 23.382], [1.443, 5.928, 18.0], [5.441, 5.944, 21.983], [5.126, 7.693, 23.802], [3.867, 9.385, 16.447], [2.714, 9.443, 21.798], [0.137, 4.251, 18.239], [1.952, 7.717, 20.157], [0.226, 0.667, 18.307], [6.38, 0.741, 16.499], [7.932, 7.692, 23.742], [4.276, 6.306, 18.554], [3.945, 4.086, 19.84], [1.309, 7.696, 22.283], [6.915, 9.252, 18.05], [2.681, 0.693, 23.752], [5.628, 0.354, 18.349], [9.334, 5.85, 17.76], [3.978, 5.943, 23.379], [6.536, 2.528, 18.273], [6.561, 4.194, 22.276], [1.508, 9.42, 18.091], [10.372, 7.696, 23.806], [5.128, 4.194, 23.803], [2.684, 7.696, 23.754], [9.26, 0.664, 19.769], [9.208, 4.176, 19.722], [9.22, 9.443, 23.374], [2.718, 5.947, 21.797], [0.19, 2.445, 21.985], [5.436, 9.445, 21.986], [1.283, 2.476, 18.303], [9.222, 2.444, 23.374], [4.976, 7.747, 17.145], [2.791, 9.521, 19.663], [5.124, 0.694, 23.805], [2.689, 2.508, 19.71], [7.931, 0.696, 23.739], [10.371, 0.694, 23.803], [10.424, 7.678, 17.479], [6.718, 0.616, 20.062], [7.934, 4.196, 23.752], [6.973, 7.66, 20.207], [6.554, 0.695, 22.273], [7.964, 2.452, 21.79], [8.203, 9.292, 19.622], [0.193, 5.946, 21.99], [10.375, 4.192, 23.805], [1.499, 0.663, 20.121], [1.307, 0.695, 22.281], [9.222, 5.942, 23.376], [8.778, 1.142, 15.489], [0.464, 4.072, 16.259], [6.556, 7.695, 22.273], [6.74, 4.276, 20.142], [2.691, 5.895, 19.656], [9.238, 7.68, 15.846], [4.524, 9.065, 18.878], [2.716, 2.441, 21.799], [8.054, 6.002, 19.575], [5.438, 2.445, 21.985], [8.066, 2.465, 19.673], [1.415, 4.275, 20.099], [7.814, 5.973, 16.0], [0.17, 2.323, 15.072], [1.9, 3.274, 14.17], [0.532, 8.203, 13.446], [6.46, 7.828, 15.793], [4.934, 6.767, 13.588], [6.715, 5.88, 17.952], [2.644, 4.903, 15.869], [2.192, 9.826, 14.035], [4.092, 6.587, 15.822], [7.637, 3.754, 15.849], [1.051, 0.689, 16.265], [2.16, 9.65, 15.984], [7.688, 2.174, 16.541], [5.253, 6.121, 11.504], [7.892, 9.551, 15.976], [6.987, 5.709, 13.972], [9.462, 9.588, 17.686], [1.248, 8.073, 15.809], [9.209, 2.339, 17.843], [4.067, 3.826, 17.052]]}, "structure_after_r2SCAN": {"cell_angstrom": [10.5, 10.5, 29.0], "elements": "O O O O O O O O Si O Si O O O Si O Si O O Si O Si O O Si Si Si O O O Si O O O Si O Si O O O Si O O O O O O O O Si Si Si Si O Si O O O O Si O O Si O Si O Si O O O Si Si Hf O O Hf Hf O O O O Hf O O O O O Hf O Hf O O O O Hf O O Hf O Hf O Hf O O O O O O Hf O O O O Hf Hf Hf O Hf O O Hf O O O Hf O Hf O O O Hf Hf O O Hf O Hf O O O Hf O Hf O Tb Tb O Tb O Tb O Tb O O O O Ti Ti O Tb O O O O O", "tags": "001010101101101100101000000111100101010101101000101000101111001110101011212122221212212111121121211212122211222212112122112122122122112111121211111111111111111111111", "positions_angstrom": [[5.346, 7.885, 5.513], [6.791, 5.822, 5.914], [8.493, 10.234, 10.519], [0.037, 2.566, 6.729], [7.89, 6.393, 11.498], [3.437, 4.273, 8.148], [9.415, 4.743, 12.749], [1.665, 0.792, 5.761], [3.257, 9.853, 12.617], [7.648, 2.107, 10.069], [1.586, 2.216, 6.523], [7.039, 5.088, 9.56], [1.702, 10.289, 9.649], [2.336, 8.826, 7.259], [8.404, 0.876, 9.316], [1.333, 4.61, 11.677], [7.77, 0.373, 6.362], [4.191, 5.452, 5.889], [7.111, 3.801, 12.058], [1.474, 7.513, 7.736], [5.712, 1.666, 11.822], [8.383, 5.905, 6.183], [7.542, 0.557, 7.957], [5.347, 9.317, 7.709], [9.937, 8.491, 5.973], [5.214, 8.133, 8.824], [2.143, 9.734, 5.898], [3.115, 5.73, 13.386], [4.593, 9.11, 12.996], [3.957, 8.634, 9.723], [0.818, 1.127, 10.034], [5.153, 6.782, 7.909], [8.458, 3.424, 8.048], [3.743, 3.476, 12.003], [2.932, 2.97, 8.963], [3.332, 0.794, 11.86], [5.375, 6.476, 6.312], [9.318, 9.652, 13.127], [8.534, 5.994, 7.808], [2.266, 8.846, 11.689], [9.028, 3.075, 6.55], [8.261, 1.455, 12.504], [9.73, 4.928, 10.043], [8.937, 9.77, 6.063], [0.123, 6.895, 11.927], [9.098, 7.178, 5.436], [3.725, 9.862, 5.457], [1.899, 6.135, 6.956], [10.0, 1.179, 9.046], [8.52, 4.809, 8.919], [6.588, 6.371, 10.495], [2.922, 4.879, 6.717], [5.168, 9.394, 6.081], [10.449, 7.977, 7.428], [9.18, 0.226, 11.931], [0.84, 8.941, 5.194], [6.517, 7.828, 9.723], [1.652, 2.558, 10.033], [0.167, 0.86, 11.547], [2.576, 4.353, 12.694], [6.382, 10.398, 5.648], [2.355, 1.893, 7.909], [2.383, 8.854, 10.044], [4.195, 2.352, 9.767], [7.18, 2.278, 11.604], [8.192, 1.866, 5.854], [4.221, 2.071, 11.375], [2.261, 3.598, 5.925], [1.659, 7.558, 9.348], [8.988, 4.465, 5.699], [10.4, 5.369, 11.519], [7.821, 5.15, 12.554], [4.012, 2.635, 22.924], [9.472, 7.918, 19.063], [2.723, 4.388, 23.294], [5.384, 4.596, 18.037], [1.346, 4.387, 21.824], [0.224, 9.638, 21.528], [8.004, 6.13, 21.334], [7.998, 9.632, 21.333], [3.878, 1.187, 18.601], [4.008, 9.635, 22.925], [1.512, 6.122, 17.607], [5.477, 6.136, 21.526], [5.162, 7.885, 23.345], [4.076, 9.755, 16.26], [2.75, 9.636, 21.342], [0.168, 4.439, 17.871], [1.996, 7.908, 19.704], [0.261, 0.861, 17.902], [6.495, 0.924, 15.974], [7.968, 7.884, 23.286], [4.398, 6.497, 18.253], [4.005, 4.261, 19.466], [1.345, 7.888, 21.826], [6.932, 9.415, 17.531], [2.717, 0.886, 23.296], [5.617, 0.515, 17.769], [9.414, 6.096, 17.432], [4.014, 6.135, 22.922], [6.58, 2.732, 17.775], [6.597, 4.387, 21.819], [1.548, 9.606, 17.726], [10.409, 7.888, 23.349], [5.164, 4.386, 23.347], [2.72, 7.888, 23.298], [9.28, 0.843, 19.348], [9.224, 4.363, 19.318], [9.257, 9.635, 22.917], [2.754, 6.139, 21.341], [0.226, 2.638, 21.528], [5.473, 9.638, 21.529], [1.312, 2.678, 17.868], [9.259, 2.636, 22.918], [5.218, 7.918, 16.903], [2.874, 9.721, 19.254], [5.16, 0.887, 23.349], [2.753, 2.696, 19.236], [7.967, 0.888, 23.282], [10.407, 0.886, 23.346], [10.546, 7.888, 17.134], [6.721, 0.795, 19.547], [7.97, 4.389, 23.295], [6.99, 7.854, 19.742], [6.59, 0.887, 21.817], [8.001, 2.644, 21.334], [8.195, 9.509, 19.151], [0.229, 6.138, 21.533], [10.411, 4.385, 23.348], [1.55, 0.875, 19.684], [1.343, 0.887, 21.824], [9.258, 6.134, 22.92], [8.964, 1.298, 15.179], [0.449, 4.356, 15.885], [6.593, 7.887, 21.816], [6.768, 4.464, 19.69], [2.755, 6.085, 19.243], [9.484, 7.828, 15.371], [4.632, 9.21, 18.596], [2.752, 2.633, 21.342], [8.116, 6.219, 19.16], [5.474, 2.638, 21.529], [8.07, 2.636, 19.214], [1.464, 4.461, 19.661], [7.985, 6.144, 15.619], [0.261, 2.582, 14.71], [2.098, 3.499, 13.991], [0.518, 8.298, 13.454], [6.583, 7.966, 15.35], [5.036, 7.015, 13.443], [6.766, 6.106, 17.503], [2.665, 5.196, 15.595], [2.209, 9.992, 13.876], [4.174, 6.874, 15.609], [7.922, 3.902, 15.364], [1.159, 0.879, 15.933], [2.324, 9.865, 15.779], [7.796, 2.344, 16.099], [5.284, 6.227, 11.384], [8.042, 9.732, 15.4], [6.963, 5.783, 13.748], [9.506, 9.756, 17.255], [1.485, 8.204, 15.605], [9.265, 2.537, 17.467], [4.029, 3.997, 16.762]]}, "notes_on_the_results": {"known_limit": "Where our DFT code holds a lanthanide's 4f shell in the core, it uses pslibrary's PAW files with an added f projector. That projector was set by agreement with VASP, so a repeat in VASP isn't wholly independent. "}, "run_times": ["melt and quench of 2 cells with the learned potential PET-MAD, 64 runs (165 atoms): 2,053 to 5,616 s each on 4 vCPUs (AMD EPYC, Intel Xeon).", "r²SCAN relaxation in our DFT code, 128 runs (165 atoms): 130 to 933 s each on 16 vCPUs (AMD EPYC, Intel Xeon).", "HSE06 single point in our DFT code, 4 runs (165 atoms): 661 to 766 s each on 16 vCPUs (AMD EPYC)."]}